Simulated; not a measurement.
{"formula": "V2CrSi", "space_group": "Ama2", "property": "Bader charges", "method": {"name": "r²SCAN, with Bader's analysis of the density", "program": "our DFT code", "known_error": "In our tests on over 100 crystals, our DFT code's and VASP's mean charges of an element differed by 0.01 e in the median, and by about 0.3 e at most, in perchlorates, where our DFT code's match a calculation with all the electrons."}, "notes": ["Sites are numbered by element in the order of the structure's list, and are given only where an element's atoms differ by 0.05 e or more.", "A Bader charge is not an oxidation state: in a salt it's usually smaller, and in an alloy it also counts how the atoms share the space.", "Our own script averages the atoms' charges, and gives any maximum of the density on a bond between two like atoms of a non-metal or metalloid to those atoms.", "Electrons between the atoms, as in an electride, count as an atom's unless the density has a maximum there."], "structure": {"cell": {"a": 4.593, "b": 6.521, "c": 6.517}, "sites": [["V", "4a", 0, 0, 0], ["V", "4b", 0.25, 0.1254, 0.3762], ["Cr", "4b", 0.25, 0.3745, 0.1264], ["Si", "4b", 0.25, 0.2499, 0.7505]], "relaxed_in": "r²SCAN", "starting_structure": "a calculated one from the Open Quantum Materials Database"}, "values": {"mean_charges_e": {"V": 0.63, "Cr": 0.02, "Si": -1.28}, "charges_of_unlike_sites_e": {"V1": 0.59, "V2": 0.67}, "mean_basin_volumes_Å3": {"V": 10.4, "Cr": 11.9, "Si": 16.2}}, "ground_state": {"method": "r²SCAN", "program": "our DFT code", "energy_above_hull_meV_per_atom": 0, "magnetic_order": "none"}, "run_times": {"this_property": ["Our DFT code, r²SCAN single point with Bader charges (8 atoms, 896 k-points): 54 s on 4 vCPUs (AMD EPYC)."]}}